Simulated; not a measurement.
{"formula": "PdGa", "space_group": "P2_13", "property": "Seebeck coefficient against doping and temperature", "of": {"carriers": "holes"}, "method": {"name": "Boltzmann equation at a constant relaxation time, on r²SCAN's bands with spin–orbit coupling", "program": "The DFT code and BoltzTraP2 26.3.1", "known_error": "In our tests on six undoped semimetals at 300 K, it had the wrong sign in four, and missed the measured coefficients by 9 to 177 μV/K. In later tests with the DFT code on ScAs and WSi₂, whose bands overlap by over 1 eV, it had the right signs, and missed their small coefficients by up to 7 μV/K. Our only test on a doped crystal whose bands overlap by over 0.1 eV in r²SCAN was Cu₃SbSe₄, which is really a semiconductor, and there it missed measured coefficients by up to 340 μV/K."}, "notes": ["Each mass is that of one parabolic band with as many holes and the same conductivity or Seebeck coefficient. Those are of the holes alone, and count the undoped crystal's own among them.", "While one sign of carrier conducts, the coefficient depends on how the relaxation time changes with energy, and not on its length. The second set of values has scattering in proportion to the density of states, which in doped crystals missed measurements by more, nearly always falling short, and sometimes had the wrong sign. Among undoped semimetals it had the measured sign in CoSi, NbP, NbAs, TaAs and ScAs, but on r²SCAN's bands not in Fe₂VAl.", "Doping only moves the Fermi level in the static crystal's bands, which is crude at 10²¹ per cm³. Phonon drag and polarons are left out, and whether the crystal can be so doped or so heated isn't calculated."], "caution": "Some of these results are doubtful; see the notes after them.", "structure": {"cell": {"a": 4.905}, "sites": [["Pd", "4a", 0.3581, 0.3581, 0.3581], ["Ga", "4a", 0.6571, 0.6571, 0.6571]], "relaxed_in": "r²SCAN", "starting_structure": "a measured one from the Crystallography Open Database"}, "values": {"net_doping_per_cm3": [1e+18, 1e+19, 1e+20, 1e+21], "seebeck_coefficient_microvolt_per_K": {"300 K": [8, 8, 8, 10], "600 K": [16, 16, 16, 17], "900 K": [20, 20, 20, 21]}, "seebeck_coefficient_with_scattering_by_density_of_states_microvolt_per_K": {"300 K": [-10, -10, -11, -9], "600 K": [-16, -16, -16, -13], "900 K": [-22, -22, -22, -19]}, "conductivity_over_relaxation_time_1e18_per_ohm_m_s": {"300 K": [430, 430, 440, 460], "600 K": [440, 440, 440, 460], "900 K": [440, 440, 440, 460]}, "undoped_seebeck_coefficient_microvolt_per_K": {"300 K": 8, "600 K": 16, "900 K": 20}, "undoped_seebeck_coefficient_with_scattering_by_density_of_states_microvolt_per_K": {"300 K": -10, "600 K": -16, "900 K": -22}, "undoped_conductivity_over_relaxation_time_1e18_per_ohm_m_s": {"300 K": 430, "600 K": 440, "900 K": 440}, "undoped_carriers_of_each_sign_per_cm3": {"300 K": 2.5e+21, "600 K": 2.5e+21, "900 K": 2.6e+21}, "fermi_level_below_the_valence_band_top_eV": {"300 K": [0.54, 0.54, 0.55, 0.6], "600 K": [0.54, 0.54, 0.54, 0.59], "900 K": [0.53, 0.53, 0.53, 0.58]}, "conductivity_mass_in_electron_masses": {"300 K": [0.27, 0.27, 0.27, 0.29], "600 K": [0.28, 0.28, 0.28, 0.3], "900 K": [0.29, 0.29, 0.3, 0.32]}, "seebeck_mass_in_electron_masses": {"300 K": [1.5, 1.5, 1.5, 1.7], "600 K": [1.5, 1.5, 1.5, 1.6], "900 K": [1.5, 1.5, 1.5, 1.5]}, "highest_power_factor_over_relaxation_time_1e10_W_per_m_K2_s": {"300 K": 4.7, "600 K": 13, "900 K": 20}, "doping_at_that_power_factor_per_cm3": {"300 K": 1e+21, "600 K": 1e+21, "900 K": 1e+21}, "seebeck_coefficient_at_that_power_factor_microvolt_per_K": {"300 K": 10, "600 K": 17, "900 K": 21}, "overlap_of_these_bands_eV": 1.53}, "ground_state": {"method": "r²SCAN", "program": "dft", "energy_above_hull_meV_per_atom": 0, "magnetic_order": "none"}, "notes_on_the_results": {"notes": ["The undoped crystal's own electrons and holes change the coefficient by 10 μV/K or more up to 10²¹ per cm³ at 300 K, up to 10²¹ at 600 K and up to 10²¹ at 900 K, and the second set's often at heavier doping and lower temperature too. Those values hang on the overlap, and on giving electrons and holes the same relaxation time. HSE06 gives these bands no gap.", "The bands have an overlap of 1.53 eV, against an overlap of 1.59 eV without spin–orbit coupling. A narrow gap or an overlap can change much with the method, and these results with it.", "Within 0.3 eV of their top, the valence bands have maxima at M (3 valleys, shared by 2 bands), at a point near k = (0.15, 0.15, 0.14) (8 valleys, with one spin, 0.19 eV lower) and at a point near k = (0.15, 0.15, 0.08) (one valley, with one spin, 0.23 eV lower). Here k is in the reciprocal axes of the conventional cell. Valleys with a barrier of under 15 meV between them count as one. Where the coupling parts the spins, a valley that is named for a point may lie beside it.", "BoltzTraP2 interpolated the bands from 705 k-points that symmetry leaves distinct, and misses further points in and around the overlap by about 5 meV.", "If the real crystal has a gap, even HSE06 may leave it too narrow or closed, since the structure was relaxed without one, which can move the bonds that set it.", "The undoped values hang on the overlap, and the coefficient above all on the assumption that electrons and holes have the same relaxation time. At 300, 600 and 900 K the two sets disagree even in its sign, so the bands alone don't settle it.", "The highest power factor is sought among the dopings of 10¹⁷ to 10²¹ per cm³ that give the coefficient the carriers' own sign, and leave the Fermi level within 0.5 eV of the overlap. At 300, 600 and 900 K it is still rising at one of those limits. At 300, 600 and 900 K its coefficient is under 100 μV/K in size, so the carriers' own conduction of heat would leave a poor thermoelectric.", "The remaining notes are on the crystal's structure and ground state.", "Learned potentials relaxed some other structures of this formula and put them higher, and DFT didn't calculate them, so one may still be lower."]}, "run_times": {"this_property": ["r²SCAN+SOC single point with band energies, 4 runs (8 atoms, 432 k-points): from 20 s (bands at 35 k-points) to 59 s (bands at 257 k-points) on 16 vCPUs (AMD EPYC), summing to 3.0 min.", "BoltzTraP2, band interpolation and Boltzmann transport (8 atoms, 20 bands, 705 irreducible k-points): 27 s on 4 vCPUs (AMD EPYC).", "BoltzTraP2, band interpolation and search for valleys (8 atoms, 20 bands, 705 irreducible k-points): 21 s on 4 vCPUs (AMD EPYC).", "Together these used 52 vCPU-minutes."]}}